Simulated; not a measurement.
{"material": "ZrPd₃ on O-terminated diamond(001)", "family": "contacts to diamond", "design": {"semiconductor": "diamond", "face": "(001)", "contact": "ZrPd3", "termination": "O"}, "name": "ZrPd₃ on O-terminated diamond(001)", "semiconductor": "diamond", "semiconductor_face": "(001)", "contact": "ZrPd3", "contact_structure": "relaxed from COD 1523504", "contact_space_group": "P6_3/mmc", "spin": "none, so any magnetic order is left out", "terminating_element": "O", "segregated_element": null, "method": "Periodic cells of alternating semiconductor and contact, each with two interfaces and its own orientation of the contact, which takes the strain. The learned potential PET-MAD chose each cell's endings and arrangement. Our DFT code then relaxed all but the semiconductor's middle in r²SCAN (PAW, 480 eV). A barrier joins r²SCAN's Fermi level to the bulk's HSE06 band edges through the electrostatic potential in that middle, with spin–orbit coupling in the valence edge. It and the interface energy are means of the cell's two interfaces. The interface energy is against the bulk semiconductor and the strained contact, whose strain energy is the learned potential's, at the chemical potentials given, which are in the middle of any range that is left free, and against the pure element for any added atoms. That with no reservoir has each cell at the potentials that favour it least, of those that the two crystals allow. A relaxation has settled once its forces are under 0.12 eV/Å and the next step promises under 0.03 eV, or once they are under 0.35 eV/Å and two steps have gained under 0.03 eV.", "check_against_measurements": {"summary": "This method failed its comparison with measurements on such contacts. Against published hole barriers of 38 contacts on bare or terminated diamond, it was 0.62 eV off (root mean square), and 0.31 eV too high on average. The difference between two contacts or terminations was 0.66 eV off, which ties with the 0.67 eV of predicting none. Compounds and interface energies are unchecked. That comparison came before terminated faces were made to keep their order, and a rerun of most of those cases was no better. The calculated gap is 5.30 eV, against a measured 5.47 (as quoted by Baumann and Nemanich, Journal of Applied Physics 83, 2072, 1998). So these values are this method's, and aren't known to be a real contact's.", "properties": {}}, "notes": ["with one cell, the barrier is that of the arrangement found, and another search could give a different one", "the interface energy includes the added atoms' binding, against their own gas or crystal, so it can be negative", "every interface is clean and at 0 K; the search lets the outer 3 to 4 Å of each crystal mix, which for a reactive metal can take up most or all of the contact, as that may be only 11 Å thick", "the search is short and can miss the lowest arrangement, and the barriers have no image lowering or band bending", "the k-mesh is shifted to leave out the zone's centre, so states at a band's very edge aren't sampled; a negative barrier means that the Fermi level lies in the band, and its size is rough", "VASP supplied the band edges' small steps from the k-mesh to the true extrema, and the spin–orbit shift", "each face has one terminating atom for each of its outer atoms, and the search favoured arrangements that keep that layer on it under the contact"], "electron_barrier_eV": 3.27, "hole_barrier_eV": 2.03, "hse06_band_gap_eV": 5.3, "interface_energy_J_per_m2": -1.99, "interface_energy_with_no_reservoir_J_per_m2": -1.59, "values_are": "means over the cells", "cells_without_a_result": 0, "barrier_standard_error_eV": 0.52, "barrier_standard_error_is": "from the 0.52 eV by which such a contact's cells usually scatter", "chemical_potentials_against_the_elements_eV": {"C": 0.0, "Zr": -1.72, "Pd": -0.57}, "cells": [{"contact_face": "(10-11)", "contact_strains_percent": [1.3, -4.9], "area_angstrom2": 57.1, "formula": "C180O18Pd40Zr15", "electron_barrier_eV": 3.27, "hole_barrier_eV": 2.03, "interface_energy_J_per_m2": -1.99, "k_mesh": [6, 4, 1], "largest_force_eV_per_angstrom": 0.319, "relaxation_settled": true, "thickest_mixed_layer_angstrom": 0.0, "contact_atoms": 55, "contact_atoms_over_3.6_angstrom_from_the_semiconductors": 44, "structure_from_the_learned_potential": {"lattice_angstrom": [[2.518, 5.035, 0.0], [-10.071, 2.518, 0.0], [-2.088, 2.552, 36.426]], "species": ["Pd", "Pd", "Pd", "Pd", "Zr", "Pd", "Pd", "Pd", "Pd", "Pd", "Pd", "Pd", "Pd", "Zr", "Zr", "Zr", "O", "O", "O", "O", "O", "O", "O", "O", "O", "C", "C", "C", "C", "C", "C", "C", "C", "C", "C", "C", "C", "C", "C", "C", "C", "C", "C", "C", "C", "C", "C", "C", "C", "C", "C", "C", "C", "C", "C", "C", "C", "C", "C", "C", "C", "C", "C", "C", "C", "C", "C", "C", "C", "C", "C", "C", "C", "C", "C", "C", "C", "C", "C", "C", "C", "C", "C", "C", "C", "C", "C", "C", "C", "C", "C", "C", "C", "C", "C", "C", "C", "C", "C", "C", "C", "C", "C", "C", "C", "C", "C", "C", "C", "C", "C", "C", "C", "C", "C", "C", "C", "C", "C", "C", "C", "C", "C", "C", "C", "C", "C", "C", "C", "C", "C", "C", "C", "C", "C", "C", "C", "C", "C", "C", "C", "C", "C", "C", "C", "C", "C", "C", "C", "C", "C", "C", "C", "C", "C", "C", "C", "C", "C", "C", "C", "C", "C", "C", "C", "C", "C", "C", "C", "C", "C", "C", "C", "C", "C", "C", "C", "C", "C", "C", "C", "C", "C", "C", "C", "C", "C", "C", "C", "C", "C", "C", "C", "C", "C", "C", "C", "C", "C", "C", "C", "C", "C", "C", "C", "O", "O", "O", "O", "O", "O", "O", "O", "O", "Zr", "Zr", "Zr", "Pd", "Pd", "Pd", "Pd", "Pd", "Pd", "Zr", "Pd", "Pd", "Pd", "Pd", "Pd", "Pd", "Zr", "Zr", "Pd", "Pd", "Pd", "Zr", "Pd", "Pd", "Pd", "Zr", "Pd", "Pd", "Pd", "Pd", "Pd", "Pd", "Zr", "Zr", "Pd", "Pd", "Pd", "Zr", "Pd"], "cartesian_positions_angstrom": [[-4.745, 6.502, -14.653], [-5.997, 4.04, -14.614], [-2.485, 5.028, -14.452], [-7.5, 6.464, -14.33], [-8.709, 3.912, -14.316], [-3.78, 2.562, -14.127], [-0.139, 3.73, -13.935], [-1.449, 1.184, -13.784], [-4.262, 4.864, -12.495], [-7.074, 4.834, -12.23], [-1.253, 5.534, -12.215], [-8.34, 2.225, -12.235], [0.362, 2.087, -11.854], [1.485, 4.578, -11.576], [-5.709, 2.611, -11.519], [-2.435, 2.705, -11.452], [-4.145, 3.593, -10.362], [-0.97, 1.217, -10.259], [-6.565, 3.738, -10.069], [-3.19, 1.255, -9.979], [-1.878, 3.85, -9.922], [-3.077, 6.323, -9.932], [0.321, 3.827, -9.679], [-5.249, 6.31, -9.656], [-7.531, 6.271, -9.611], [-4.329, 3.748, -8.954], [-3.963, 6.305, -8.936], [-1.082, 3.798, -8.924], [-3.711, 1.27, -8.862], [-0.656, 1.258, -8.856], [-5.989, 3.774, -8.826], [-6.327, 6.302, -8.803], [1.362, 3.77, -8.778], [-9.182, 3.781, -8.728], [-3.88, 5.024, -8.097], [-3.869, 2.523, -8.084], [-1.138, 2.526, -8.058], [-1.211, 5.044, -8.051], [-6.319, 2.509, -8.006], [1.366, 5.052, -7.975], [-6.296, 5.024, -7.969], [-8.801, 5.007, -7.956], [-8.842, 2.547, -7.959], [-2.503, 2.541, -7.211], [-2.538, 5.014, -7.211], [0.048, 5.068, -7.135], [-5.062, 2.468, -7.119], [-7.561, 2.541, -7.117], [-7.55, 4.991, -7.09], [-5.052, 5.055, -7.094], [0.026, 2.562, -7.062], [-7.533, 7.537, -7.029], [-2.519, 3.783, -6.292], [-2.501, 1.282, -6.275], [-2.529, 6.268, -6.257], [-5.035, 6.303, -6.215], [-5.041, 3.763, -6.237], [0.012, 3.804, -6.212], [-7.55, 3.764, -6.198], [0.006, 1.272, -6.186], [-7.554, 6.277, -6.192], [-1.261, 3.794, -5.359], [-3.769, 1.256, -5.376], [-3.777, 3.765, -5.365], [-1.261, 1.277, -5.336], [-3.772, 6.286, -5.344], [-6.285, 3.766, -5.33], [-6.296, 6.289, -5.325], [-8.809, 3.778, -5.317], [1.261, 3.781, -5.318], [-3.779, 2.51, -4.467], [-1.264, 5.043, -4.463], [-1.262, 2.531, -4.455], [-3.773, 5.028, -4.46], [1.258, 5.042, -4.443], [-6.289, 2.511, -4.446], [-6.29, 5.032, -4.444], [-8.813, 2.519, -4.437], [-8.814, 5.035, -4.438], [-7.553, 2.518, -3.561], [-7.553, 5.036, -3.561], [-5.036, 2.518, -3.561], [-5.036, 5.036, -3.561], [-2.518, 2.518, -3.561], [-2.518, 5.036, -3.561], [0.0, 0.0, -3.561], [0.0, 2.518, -3.561], [0.0, 5.036, -3.561], [-7.553, 3.777, -2.67], [-7.553, 6.294, -2.67], [-5.036, 3.777, -2.67], [-5.036, 6.294, -2.67], [-2.518, 3.777, -2.67], [-5.036, 1.259, -2.67], [0.0, 1.259, -2.67], [0.0, 3.777, -2.67], [-2.518, 1.259, -2.67], [-3.777, 6.294, -1.78], [-6.294, 3.777, -1.78], [-3.777, 1.259, -1.78], [-3.777, 3.777, -1.78], [-1.259, 1.259, -1.78], [-1.259, 3.777, -1.78], [-6.294, 6.294, -1.78], [-8.812, 3.777, -1.78], [1.259, 3.777, -1.78], [-6.294, 2.518, -0.89], [-6.294, 5.036, -0.89], [-3.777, 2.518, -0.89], [-3.777, 5.036, -0.89], [-1.259, 2.518, -0.89], [-1.259, 5.036, -0.89], [-8.812, 2.518, -0.89], [1.259, 2.518, -0.89], [1.259, 5.036, -0.89], [-2.518, 5.036, 0.0], [-5.036, 2.518, 0.0], [0.0, 5.036, 0.0], [-2.518, 2.518, 0.0], [0.0, 0.0, 0.0], [0.0, 2.518, 0.0], [-5.036, 5.036, 0.0], [-7.553, 2.518, 0.0], [-7.553, 5.036, 0.0], [-2.518, 6.294, 0.89], [-5.036, 3.777, 0.89], [-2.518, 1.259, 0.89], [-2.518, 3.777, 0.89], [0.0, 1.259, 0.89], [0.0, 3.777, 0.89], [-5.036, 6.294, 0.89], [-7.553, 3.777, 0.89], [-7.553, 6.294, 0.89], [-1.259, 3.777, 1.78], [-3.777, 1.259, 1.78], [1.259, 3.777, 1.78], [-1.259, 1.259, 1.78], [-6.294, 6.294, 1.78], [-8.812, 3.777, 1.78], [-3.777, 3.777, 1.78], [-3.777, 6.294, 1.78], [-6.294, 3.777, 1.78], [-1.259, 5.036, 2.67], [-3.777, 2.518, 2.67], [1.259, 5.036, 2.67], [-1.259, 2.518, 2.67], [-8.812, 2.518, 2.67], [1.259, 2.518, 2.67], [-3.777, 5.036, 2.67], [-6.294, 2.518, 2.67], [-6.294, 5.036, 2.67], [0.0, 2.518, 3.561], [0.0, 5.036, 3.561], [-7.553, 5.036, 3.561], [0.0, 0.0, 3.561], [-5.036, 5.036, 3.561], [-7.553, 2.518, 3.561], [-2.518, 2.518, 3.561], [-2.518, 5.036, 3.561], [-5.036, 2.518, 3.561], [-7.554, 6.295, 4.429], [-7.55, 3.778, 4.433], [-5.036, 6.285, 4.434], [-5.038, 3.77, 4.452], [-0.004, 1.271, 4.445], [-2.518, 6.292, 4.459], [-0.01, 3.787, 4.46], [-2.522, 1.257, 4.472], [-2.525, 3.773, 4.472], [-8.806, 3.786, 5.292], [-6.295, 6.27, 5.297], [1.259, 3.798, 5.312], [-6.297, 3.763, 5.334], [-3.781, 6.306, 5.331], [-3.784, 3.768, 5.352], [-1.26, 1.276, 5.369], [-3.785, 1.239, 5.376], [-1.271, 3.774, 5.398], [-8.802, 2.488, 6.12], [1.268, 2.558, 6.165], [-3.789, 5.07, 6.202], [-6.304, 4.994, 6.213], [1.281, 5.056, 6.227], [-3.805, 2.469, 6.247], [-6.313, 2.536, 6.251], [-1.255, 2.538, 6.316], [-1.285, 5.014, 6.325], [-9.996, 2.525, 7.026], [-7.621, 2.514, 7.072], [-5.04, 5.036, 7.063], [-7.578, 5.011, 7.077], [0.088, 2.519, 7.138], [-5.056, 2.514, 7.146], [0.032, 5.036, 7.181], [-2.609, 2.524, 7.225], [-2.62, 5.041, 7.223], [0.446, 1.235, 7.86], [-7.487, 6.282, 7.873], [-4.743, 3.802, 7.912], [-5.098, 6.3, 7.912], [-8.054, 3.757, 7.934], [-2.355, 1.264, 7.994], [-3.082, 3.785, 8.056], [0.189, 3.78, 8.068], [-2.72, 6.31, 8.111], [-6.312, 6.301, 8.723], [1.546, 3.859, 8.776], [-4.02, 6.324, 8.782], [-1.754, 1.28, 9.086], [-0.606, 3.732, 9.091], [-5.343, 3.824, 9.131], [-4.378, 1.282, 9.2], [-7.875, 3.744, 9.326], [-2.943, 3.786, 9.456], [0.317, 0.719, 10.036], [-4.501, 2.91, 10.64], [-1.4, 4.398, 10.803], [-6.204, 5.377, 11.262], [-7.268, 2.722, 11.302], [-2.091, 1.495, 11.343], [1.02, 2.797, 11.513], [-3.086, 3.651, 12.908], [-1.86, 6.205, 12.915], [-4.577, 6.019, 13.281], [-5.764, 3.527, 13.355], [0.494, 4.809, 13.38], [-0.746, 2.343, 13.444], [-8.533, 3.437, 13.646], [-7.288, 5.905, 13.662], [-2.817, 1.874, 15.138], [-1.506, 4.386, 15.144], [-0.451, 0.496, 15.515], [-5.484, 1.732, 15.531], [0.832, 3.01, 15.572], [-4.212, 4.255, 15.543], [-6.929, 4.141, 15.806], [-5.648, 6.659, 15.904], [0.042, 5.082, 17.388], [-1.204, 2.606, 17.397], [-3.912, 2.469, 17.722], [-7.68, 6.241, 17.727], [-8.934, 3.722, 17.743], [-2.65, 4.985, 17.737], [-6.604, 2.318, 18.082], [-5.339, 4.881, 18.078], [0.367, 3.311, 19.543], [-0.884, 0.79, 19.642], [-7.347, 4.428, 19.971], [-2.335, 3.206, 19.927], [-6.133, 6.925, 19.886], [-1.09, 5.729, 19.915], [-3.812, 5.562, 20.352], [-4.998, 3.074, 20.353]]}, "structure_relaxed_in_r2scan": {"lattice_angstrom": [[2.518, 5.035, 0.0], [-10.071, 2.518, 0.0], [-2.087, 2.558, 36.248]], "species": ["Pd", "Pd", "Pd", "Pd", "Zr", "Pd", "Pd", "Pd", "Pd", "Pd", "Pd", "Pd", "Pd", "Zr", "Zr", "Zr", "O", "O", "O", "O", "O", "O", "O", "O", "O", "C", "C", "C", "C", "C", "C", "C", "C", "C", "C", "C", "C", "C", "C", "C", "C", "C", "C", "C", "C", "C", "C", "C", "C", "C", "C", "C", "C", "C", "C", "C", "C", "C", "C", "C", "C", "C", "C", "C", "C", "C", "C", "C", "C", "C", "C", "C", "C", "C", "C", "C", "C", "C", "C", "C", "C", "C", "C", "C", "C", "C", "C", "C", "C", "C", "C", "C", "C", "C", "C", "C", "C", "C", "C", "C", "C", "C", "C", "C", "C", "C", "C", "C", "C", "C", "C", "C", "C", "C", "C", "C", "C", "C", "C", "C", "C", "C", "C", "C", "C", "C", "C", "C", "C", "C", "C", "C", "C", "C", "C", "C", "C", "C", "C", "C", "C", "C", "C", "C", "C", "C", "C", "C", "C", "C", "C", "C", "C", "C", "C", "C", "C", "C", "C", "C", "C", "C", "C", "C", "C", "C", "C", "C", "C", "C", "C", "C", "C", "C", "C", "C", "C", "C", "C", "C", "C", "C", "C", "C", "C", "C", "C", "C", "C", "C", "C", "C", "C", "C", "C", "C", "C", "C", "C", "C", "C", "C", "C", "C", "C", "O", "O", "O", "O", "O", "O", "O", "O", "O", "Zr", "Zr", "Zr", "Pd", "Pd", "Pd", "Pd", "Pd", "Pd", "Zr", "Pd", "Pd", "Pd", "Pd", "Pd", "Pd", "Zr", "Zr", "Pd", "Pd", "Pd", "Zr", "Pd", "Pd", "Pd", "Zr", "Pd", "Pd", "Pd", "Pd", "Pd", "Pd", "Zr", "Zr", "Pd", "Pd", "Pd", "Zr", "Pd"], "cartesian_positions_angstrom": [[-4.709, 6.528, -14.55], [-5.97, 4.058, -14.531], [-2.451, 5.025, -14.361], [-7.452, 6.457, -14.223], [-8.668, 3.914, -14.226], [-3.75, 2.551, -14.095], [-0.102, 3.708, -13.797], [-1.389, 1.181, -13.741], [-4.25, 4.851, -12.428], [-7.032, 4.83, -12.143], [-1.189, 5.586, -12.17], [-8.282, 2.219, -12.129], [0.407, 2.034, -11.686], [1.485, 4.551, -11.601], [-5.681, 2.601, -11.574], [-2.4, 2.786, -11.54], [-4.155, 3.611, -10.354], [-1.026, 1.175, -10.243], [-6.54, 3.735, -10.085], [-3.197, 1.289, -10.005], [-1.895, 3.837, -9.93], [-3.085, 6.309, -9.946], [0.307, 3.824, -9.649], [-5.264, 6.32, -9.651], [-7.543, 6.269, -9.608], [-4.33, 3.749, -8.965], [-3.963, 6.309, -8.95], [-1.067, 3.8, -8.946], [-3.698, 1.27, -8.886], [-0.693, 1.249, -8.878], [-5.995, 3.772, -8.844], [-6.338, 6.301, -8.798], [1.367, 3.767, -8.767], [-9.188, 3.775, -8.798], [-3.876, 5.02, -8.111], [-3.864, 2.523, -8.092], [-1.145, 2.527, -8.069], [-1.213, 5.042, -8.06], [-6.324, 2.511, -8.01], [1.363, 5.051, -7.971], [-6.296, 5.02, -7.972], [-8.817, 5.0, -7.963], [-8.852, 2.547, -7.963], [-2.5, 2.536, -7.215], [-2.539, 5.012, -7.211], [0.042, 5.075, -7.137], [-5.063, 2.467, -7.119], [-7.568, 2.542, -7.115], [-7.555, 4.999, -7.1], [-5.046, 5.045, -7.096], [0.019, 2.556, -7.066], [-7.533, 7.531, -7.029], [-2.516, 3.778, -6.292], [-2.51, 1.282, -6.266], [-2.527, 6.266, -6.259], [-5.036, 6.297, -6.221], [-5.039, 3.76, -6.231], [0.009, 3.805, -6.215], [-7.552, 3.773, -6.207], [0.01, 1.269, -6.19], [-7.552, 6.273, -6.186], [-1.263, 3.79, -5.355], [-3.777, 1.257, -5.366], [-3.771, 3.767, -5.363], [-1.258, 1.277, -5.341], [-3.775, 6.281, -5.345], [-6.29, 3.766, -5.33], [-6.29, 6.286, -5.322], [-8.808, 3.778, -5.315], [1.258, 3.781, -5.316], [-3.776, 2.515, -4.464], [-1.261, 5.04, -4.462], [-1.264, 2.525, -4.454], [-3.776, 5.028, -4.457], [1.256, 5.046, -4.445], [-6.29, 2.509, -4.45], [-6.29, 5.03, -4.442], [-8.811, 2.514, -4.439], [-8.813, 5.037, -4.436], [-7.553, 2.518, -3.561], [-7.553, 5.036, -3.561], [-5.036, 2.518, -3.561], [-5.036, 5.036, -3.561], [-2.518, 2.518, -3.561], [-2.518, 5.036, -3.561], [0.0, 0.0, -3.561], [0.0, 2.518, -3.561], [0.0, 5.036, -3.561], [-7.553, 3.777, -2.67], [-7.553, 6.294, -2.67], [-5.036, 3.777, -2.67], [-5.036, 6.294, -2.67], [-2.518, 3.777, -2.67], [-5.036, 1.259, -2.67], [0.0, 1.259, -2.67], [0.0, 3.777, -2.67], [-2.518, 1.259, -2.67], [-3.777, 6.294, -1.78], [-6.294, 3.777, -1.78], [-3.777, 1.259, -1.78], [-3.777, 3.777, -1.78], [-1.259, 1.259, -1.78], [-1.259, 3.777, -1.78], [-6.294, 6.294, -1.78], [-8.812, 3.777, -1.78], [1.259, 3.777, -1.78], [-6.294, 2.518, -0.89], [-6.294, 5.036, -0.89], [-3.777, 2.518, -0.89], [-3.777, 5.036, -0.89], [-1.259, 2.518, -0.89], [-1.259, 5.036, -0.89], [-8.812, 2.518, -0.89], [1.259, 2.518, -0.89], [1.259, 5.036, -0.89], [-2.518, 5.036, 0.0], [-5.036, 2.518, 0.0], [0.0, 5.036, 0.0], [-2.518, 2.518, 0.0], [0.0, 0.0, 0.0], [0.0, 2.518, 0.0], [-5.036, 5.036, 0.0], [-7.553, 2.518, 0.0], [-7.553, 5.036, 0.0], [-2.518, 6.294, 0.89], [-5.036, 3.777, 0.89], [-2.518, 1.259, 0.89], [-2.518, 3.777, 0.89], [0.0, 1.259, 0.89], [0.0, 3.777, 0.89], [-5.036, 6.294, 0.89], [-7.553, 3.777, 0.89], [-7.553, 6.294, 0.89], [-1.259, 3.777, 1.78], [-3.777, 1.259, 1.78], [1.259, 3.777, 1.78], [-1.259, 1.259, 1.78], [-6.294, 6.294, 1.78], [-8.812, 3.777, 1.78], [-3.777, 3.777, 1.78], [-3.777, 6.294, 1.78], [-6.294, 3.777, 1.78], [-1.259, 5.036, 2.67], [-3.777, 2.518, 2.67], [1.259, 5.036, 2.67], [-1.259, 2.518, 2.67], [-8.812, 2.518, 2.67], [1.259, 2.518, 2.67], [-3.777, 5.036, 2.67], [-6.294, 2.518, 2.67], [-6.294, 5.036, 2.67], [0.0, 2.518, 3.561], [0.0, 5.036, 3.561], [-7.553, 5.036, 3.561], [0.0, 0.0, 3.561], [-5.036, 5.036, 3.561], [-7.553, 2.518, 3.561], [-2.518, 2.518, 3.561], [-2.518, 5.036, 3.561], [-5.036, 2.518, 3.561], [-7.558, 6.295, 4.432], [-7.55, 3.777, 4.435], [-5.034, 6.287, 4.434], [-5.039, 3.77, 4.452], [-0.003, 1.27, 4.451], [-2.523, 6.292, 4.456], [-0.012, 3.785, 4.463], [-2.522, 1.257, 4.47], [-2.52, 3.773, 4.47], [-8.805, 3.781, 5.301], [-6.295, 6.272, 5.295], [1.258, 3.802, 5.321], [-6.299, 3.769, 5.335], [-3.781, 6.305, 5.334], [-3.78, 3.765, 5.35], [-1.264, 1.287, 5.374], [-3.788, 1.235, 5.369], [-1.27, 3.785, 5.405], [-8.804, 2.485, 6.132], [1.269, 2.554, 6.171], [-3.788, 5.065, 6.205], [-6.304, 5.0, 6.216], [1.286, 5.063, 6.231], [-3.803, 2.464, 6.246], [-6.312, 2.539, 6.246], [-1.252, 2.546, 6.325], [-1.28, 5.026, 6.334], [-9.996, 2.524, 7.039], [-7.614, 2.524, 7.079], [-5.039, 5.037, 7.067], [-7.576, 5.008, 7.089], [0.09, 2.514, 7.146], [-5.058, 2.515, 7.143], [0.042, 5.037, 7.189], [-2.609, 2.531, 7.236], [-2.618, 5.04, 7.231], [0.448, 1.228, 7.884], [-7.47, 6.282, 7.879], [-4.743, 3.802, 7.916], [-5.099, 6.304, 7.916], [-8.055, 3.756, 7.94], [-2.371, 1.265, 8.016], [-3.084, 3.792, 8.075], [0.187, 3.774, 8.073], [-2.706, 6.317, 8.112], [-6.305, 6.296, 8.724], [1.55, 3.847, 8.764], [-4.012, 6.341, 8.773], [-1.758, 1.262, 9.094], [-0.629, 3.716, 9.074], [-5.35, 3.849, 9.117], [-4.364, 1.291, 9.175], [-7.88, 3.742, 9.327], [-2.948, 3.783, 9.465], [0.281, 0.735, 10.068], [-4.542, 2.929, 10.669], [-1.357, 4.359, 10.859], [-6.195, 5.368, 11.256], [-7.317, 2.728, 11.298], [-2.144, 1.544, 11.331], [1.072, 2.812, 11.468], [-3.109, 3.666, 12.9], [-1.853, 6.232, 12.907], [-4.572, 6.048, 13.313], [-5.777, 3.542, 13.32], [0.526, 4.849, 13.327], [-0.731, 2.388, 13.379], [-8.519, 3.468, 13.617], [-7.261, 5.925, 13.646], [-2.784, 1.899, 15.101], [-1.487, 4.406, 15.055], [-0.422, 0.508, 15.453], [-5.457, 1.752, 15.499], [0.842, 3.03, 15.519], [-4.196, 4.268, 15.509], [-6.91, 4.164, 15.784], [-5.623, 6.67, 15.875], [0.063, 5.096, 17.322], [-1.179, 2.632, 17.336], [-3.885, 2.484, 17.678], [-7.663, 6.254, 17.664], [-8.915, 3.737, 17.673], [-2.624, 4.996, 17.688], [-6.585, 2.324, 18.026], [-5.314, 4.895, 18.024], [0.385, 3.332, 19.468], [-0.862, 0.806, 19.532], [-7.331, 4.443, 19.894], [-2.303, 3.214, 19.867], [-6.116, 6.945, 19.813], [-1.047, 5.734, 19.852], [-3.776, 5.575, 20.288], [-4.966, 3.061, 20.275]]}}], "notes_on_the_results": {"notes": ["the search could add or remove atoms at the chemical potentials given, as if from a reservoir, and the interface energy includes what that gained; had the two crystals been their only source, with pure elements left over, the same cells would give −1.59 J/m², or less if those elements reacted in turn"]}, "run_times": ["structure search with the learned potential PET-MAD (253 atoms): 2,492 s on 16 vCPUs (AMD EPYC).", "r²SCAN relaxation in our DFT code (253 atoms): 525 s on 16 vCPUs (AMD EPYC).", "r²SCAN single point in our DFT code (253 atoms): 3,714 s on 16 vCPUs (Intel Xeon)."]}